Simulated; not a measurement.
{"formula": "MgB12C2", "space_group": "Imma", "property": "phonon spectrum", "method": {"name": "harmonic phonons by finite displacements in r²SCAN", "program": "The DFT code for the forces and phonopy 4.13 for the interpolation, with our own scripts for the force constants and sums", "known_error": "In our tests of r²SCAN on insulators without moments, the highest optical frequency at Γ, without any longitudinal shift, was typically 1.3% from the measured one (91 crystals) and the entropy at 298 K 1.2% (62), with nine in ten within about 6 and 4%, but one soft polar mode was 30% too low."}, "notes": ["The force constants are from frozen waves at 5 distinct wavevectors, on a superlattice that is at least 11 Å across.", "The LO–TO splitting is from Born charges and ε∞ found by perturbation theory with r²SCAN.", "The sums over the modes are given whether or not the crystal survives to each temperature, and leave out anharmonicity and thermal expansion.", "An instability between the calculated wavevectors could be missed, as could a weak one to a uniform strain.", "The Debye temperature is that of a Debye spectrum with the same mean frequency, and can lie far from the usual one, which rests on the sound waves.", "The dispersion's lines are in the reciprocal axes of the conventional cell, and run from Γ up to the wave that doubles the primitive cell. A point with * is interpolated, which is least sure for the lowest branches, and can make a real mode imaginary. At ζ = 0 the longitudinal modes have their shift for that direction.", "Wavevectors q are in the reciprocal axes of the conventional cell. After ≡ comes the shortest equivalent one.", "The remaining notes are on the crystal's structure and ground state.", "The gap in r²SCAN is typically 20 to 30% too narrow, by our tests."], "values": {"has_imaginary_modes": false, "highest_frequency_cm-1": 1246, "optical_frequencies_at_gamma_cm-1": [146, 200, 206, 241, 249, 266, 386, 397, 397, 434, 450, 451, 459, 519, 524, 524, 538, 548, 550, 566, 587, 590, 591, 608, 617, 622, 624, 626, 630, 642, 647, 657, 679, 700, 701, 703, 714, 726, 728, 729, 733, 757, 759, 772, 775, 782, 787, 788, 788, 794, 794, 801, 806, 809, 818, 822, 825, 834, 843, 845, 858, 862, 872, 878, 892, 894, 904, 913, 929, 948, 964, 970, 976, 978, 992, 998, 1016, 1021, 1024, 1032, 1036, 1057, 1059, 1074, 1077, 1238, 1241], "frequencies_at_zone_boundary_cm-1": {"q = (0, 0, 1) ≡ (0, 1, 0)": [132, 194, 208, 212, 219, 251, 261, 271, 336, 368, 375, 386, 405, 405, 425, 475, 499, 532, 536, 542, 545, 548, 553, 586, 594, 595, 604, 612, 622, 629, 636, 638, 642, 649, 649, 659, 663, 682, 705, 709, 727, 731, 735, 735, 746, 748, 757, 758, 774, 779, 780, 781, 795, 801, 806, 807, 810, 815, 820, 823, 829, 836, 854, 861, 874, 879, 889, 898, 904, 906, 911, 945, 945, 963, 967, 979, 984, 994, 1001, 1012, 1033, 1035, 1037, 1040, 1061, 1066, 1069, 1072, 1233, 1246], "q = (0, 1/2, 1/2)": [132, 199, 204, 211, 224, 246, 271, 272, 280, 337, 354, 376, 423, 427, 459, 464, 470, 476, 495, 532, 549, 555, 570, 576, 592, 595, 605, 614, 630, 642, 649, 658, 658, 663, 663, 676, 676, 676, 693, 696, 731, 734, 737, 740, 742, 755, 760, 763, 765, 771, 790, 792, 800, 803, 808, 811, 814, 819, 833, 836, 838, 844, 860, 862, 866, 870, 877, 881, 885, 903, 910, 916, 944, 961, 979, 984, 984, 984, 1004, 1018, 1024, 1032, 1036, 1053, 1056, 1063, 1068, 1069, 1239, 1239], "q = (1/2, 0, 1/2)": [169, 178, 208, 212, 250, 269, 286, 291, 351, 371, 385, 419, 440, 446, 448, 452, 462, 518, 532, 540, 545, 566, 567, 569, 583, 590, 604, 619, 621, 628, 630, 640, 654, 656, 665, 666, 666, 668, 689, 699, 704, 710, 729, 737, 746, 751, 757, 765, 770, 781, 788, 793, 793, 796, 812, 821, 825, 827, 827, 831, 833, 839, 848, 852, 852, 861, 873, 889, 890, 910, 910, 918, 953, 966, 988, 989, 992, 997, 1005, 1013, 1021, 1023, 1039, 1054, 1058, 1060, 1062, 1065, 1234, 1241], "q = (1/2, 1/2, 0)": [173, 173, 212, 212, 249, 249, 311, 311, 346, 346, 396, 396, 444, 444, 450, 450, 477, 477, 533, 533, 548, 548, 571, 571, 600, 600, 620, 620, 633, 633, 636, 636, 658, 658, 670, 670, 675, 675, 690, 690, 706, 706, 722, 722, 740, 740, 773, 773, 781, 781, 788, 788, 794, 794, 806, 806, 817, 817, 826, 826, 833, 833, 857, 857, 863, 863, 881, 881, 891, 891, 927, 927, 959, 959, 975, 975, 996, 996, 1009, 1009, 1024, 1024, 1052, 1052, 1057, 1057, 1064, 1064, 1238, 1238]}, "dispersion_cm-1": {"(ζ, 0, 0)": {"ζ = 0": [0, 0, 0, 200, 200, 206, 241, 249, 266, 386, 397, 397, 434, 450, 451, 459, 519, 524, 524, 538, 548, 550, 566, 587, 589, 591, 608, 617, 622, 624, 626, 630, 642, 647, 657, 679, 700, 701, 703, 714, 726, 728, 729, 733, 757, 759, 772, 775, 782, 787, 788, 789, 794, 794, 801, 806, 809, 818, 822, 825, 835, 843, 845, 858, 863, 872, 878, 892, 894, 904, 913, 929, 948, 964, 976, 978, 986, 992, 998, 1016, 1021, 1024, 1032, 1036, 1057, 1059, 1074, 1077, 1238, 1241], "ζ = 1/2*": [168, 186, 189, 224, 241, 257, 288, 325, 352, 364, 382, 383, 424, 451, 453, 475, 478, 483, 516, 534, 545, 568, 578, 587, 592, 603, 610, 614, 619, 623, 633, 640, 651, 664, 667, 669, 675, 678, 686, 690, 705, 716, 719, 721, 747, 752, 769, 774, 781, 782, 787, 790, 795, 797, 798, 810, 810, 819, 824, 828, 832, 834, 856, 857, 859, 864, 867, 888, 892, 903, 918, 931, 960, 961, 974, 988, 991, 993, 1000, 1011, 1023, 1027, 1047, 1055, 1057, 1059, 1064, 1066, 1234, 1241], "ζ = 1": [132, 194, 208, 212, 219, 251, 261, 271, 336, 368, 375, 386, 405, 405, 425, 475, 499, 532, 536, 542, 545, 548, 553, 586, 594, 595, 604, 612, 622, 629, 636, 638, 642, 649, 649, 659, 663, 682, 705, 709, 727, 731, 735, 735, 746, 748, 757, 758, 774, 779, 780, 781, 795, 801, 806, 807, 810, 815, 820, 823, 829, 836, 854, 861, 874, 879, 889, 898, 904, 906, 911, 945, 945, 963, 967, 979, 984, 994, 1001, 1012, 1033, 1035, 1037, 1040, 1061, 1066, 1069, 1072, 1233, 1246]}, "(0, ζ, 0)": {"ζ = 0": [0, 0, 0, 146, 200, 206, 249, 266, 289, 386, 397, 397, 434, 450, 451, 459, 519, 524, 524, 538, 548, 552, 566, 587, 589, 591, 608, 617, 622, 624, 626, 630, 642, 647, 657, 679, 700, 701, 703, 714, 726, 728, 729, 733, 757, 759, 772, 775, 782, 787, 788, 789, 794, 794, 801, 806, 809, 818, 822, 825, 834, 845, 845, 858, 862, 872, 878, 892, 894, 904, 913, 929, 948, 965, 970, 976, 978, 992, 998, 1016, 1021, 1024, 1032, 1039, 1057, 1059, 1074, 1078, 1238, 1241], "ζ = 1/2*": [117, 129, 163, 204, 206, 230, 256, 268, 291, 383, 387, 389, 416, 419, 434, 448, 510, 532, 533, 541, 560, 566, 567, 571, 572, 599, 606, 607, 608, 628, 638, 644, 648, 649, 666, 676, 683, 689, 690, 721, 727, 727, 737, 745, 751, 751, 757, 758, 771, 781, 785, 787, 792, 792, 801, 807, 815, 818, 821, 821, 829, 844, 858, 861, 868, 879, 887, 889, 897, 899, 914, 937, 946, 966, 969, 975, 981, 991, 1000, 1024, 1026, 1028, 1029, 1041, 1058, 1061, 1072, 1076, 1237, 1242], "ζ = 1": [132, 194, 208, 212, 219, 251, 261, 271, 336, 368, 375, 386, 405, 405, 425, 475, 499, 532, 536, 542, 545, 548, 553, 586, 594, 595, 604, 612, 622, 629, 636, 638, 642, 649, 649, 659, 663, 682, 705, 709, 727, 731, 735, 735, 746, 748, 757, 758, 774, 779, 780, 781, 795, 801, 806, 807, 810, 815, 820, 823, 829, 836, 854, 861, 874, 879, 889, 898, 904, 906, 911, 945, 945, 963, 967, 979, 984, 994, 1001, 1012, 1033, 1035, 1037, 1040, 1061, 1066, 1069, 1072, 1233, 1246]}, "(0, 0, ζ)": {"ζ = 0": [0, 0, 0, 146, 200, 206, 241, 249, 296, 386, 397, 397, 434, 450, 451, 460, 519, 524, 524, 538, 548, 550, 566, 587, 590, 591, 608, 617, 622, 624, 626, 630, 642, 647, 657, 679, 700, 701, 703, 717, 726, 728, 729, 733, 759, 759, 772, 775, 782, 787, 788, 788, 794, 794, 801, 806, 809, 818, 822, 825, 834, 843, 845, 858, 862, 872, 878, 892, 894, 905, 913, 929, 948, 964, 970, 976, 984, 992, 1009, 1016, 1021, 1024, 1032, 1036, 1057, 1059, 1074, 1077, 1238, 1241], "ζ = 1/2*": [130, 169, 203, 212, 227, 237, 255, 261, 307, 322, 375, 383, 389, 454, 456, 468, 479, 482, 514, 534, 541, 561, 568, 586, 596, 599, 616, 616, 628, 628, 629, 649, 650, 656, 663, 663, 670, 675, 685, 708, 718, 738, 743, 745, 754, 758, 760, 764, 770, 774, 795, 797, 806, 806, 808, 810, 811, 822, 831, 831, 832, 847, 854, 860, 863, 870, 875, 880, 884, 905, 910, 922, 945, 961, 979, 982, 985, 987, 1004, 1012, 1025, 1035, 1036, 1052, 1056, 1064, 1068, 1069, 1235, 1243], "ζ = 1": [132, 194, 208, 212, 219, 251, 261, 271, 336, 368, 375, 386, 405, 405, 425, 475, 499, 532, 536, 542, 545, 548, 553, 586, 594, 595, 604, 612, 622, 629, 636, 638, 642, 649, 649, 659, 663, 682, 705, 709, 727, 731, 735, 735, 746, 748, 757, 758, 774, 779, 780, 781, 795, 801, 806, 807, 810, 815, 820, 823, 829, 836, 854, 861, 874, 879, 889, 898, 904, 906, 911, 945, 945, 963, 967, 979, 984, 994, 1001, 1012, 1033, 1035, 1037, 1040, 1061, 1066, 1069, 1072, 1233, 1246]}}, "density_of_states": {"bin_width_cm-1": 100, "percent_of_modes": [0, 3, 6, 4, 7, 9, 15, 16, 18, 10, 11, 0, 2]}, "mean_frequency_cm-1": 716, "mean_frequency_by_element_cm-1": {"Mg": 224, "B": 754, "C": 733}, "debye_temperature_of_the_mean_frequency_K": 1373, "widest_gap_cm-1": 155, "branch_groups": [{"branches": 88, "range_cm-1": [0, 1078], "kinetic_energy_percent": {"B": 80, "C": 14}}, {"branches": 2, "range_cm-1": [1233, 1246], "kinetic_energy_percent": {"B": 100}}], "zero_point_energy_meV_per_atom": 133.1, "vibrational_free_energy_meV_per_atom": {"50 K": 133, "100 K": 133, "200 K": 131, "298 K": 127, "600 K": 91, "1000 K": -1}, "vibrational_entropy_J_per_K_mol_atoms": {"50 K": 0.1, "100 K": 0.5, "200 K": 2.7, "298 K": 5.9, "600 K": 16.7, "1000 K": 27.5}, "isochoric_heat_capacity_J_per_K_mol_atoms": {"50 K": 0.2, "100 K": 1.4, "200 K": 5.7, "298 K": 10.7, "600 K": 19.3, "1000 K": 22.7}, "isochoric_specific_heat_at_298_K_J_per_g_K": 0.903, "mean_on_site_force_constant_N_per_m": {"Mg": 80, "B": 393, "C": 411}, "rms_displacement_along_one_axis_at_298_K_Å": {"Mg": 0.087, "B": 0.054, "C": 0.052}, "rms_displacement_along_one_axis_at_0_K_Å": {"Mg": 0.058, "B": 0.048, "C": 0.046}, "rms_displacement_by_axis_at_298_K_Å": {"Mg": {"a": 0.103, "b": 0.083, "c": 0.073}, "B": {"a": 0.054, "b": 0.054, "c": 0.054}, "C": {"a": 0.05, "b": 0.054, "c": 0.052}}}, "structure": {"cell": {"a": 5.603, "b": 9.802, "c": 7.916}, "sites": [["Mg", "4e", 0, 0.25, 0.1379], ["B", "8h", 0, 0.0936, 0.6814], ["B", "8h", 0, 0.1671, 0.4794], ["B", "16j", 0.1615, 0.0641, 0.3396], ["B", "16j", 0.2396, 0.085, 0.948], ["C", "8h", 0, 0.1619, 0.871]], "relaxed_in": "r²SCAN", "starting_structure": "a calculated one from the Materials Project"}, "ground_state": {"method": "r²SCAN", "program": "dft", "energy_above_hull_meV_per_atom": 0, "magnetic_order": "none"}, "notes_on_the_results": {"notes": ["The optical frequencies at Γ are without the shift of the longitudinal modes, which takes none above the highest.", "The zone's boundary is listed only where a wave doubles the cell. The softest mode there has 99% of its kinetic energy on Mg, and moves the atoms mostly along a. Mg moves furthest."]}, "run_times": {"this_property": ["r²SCAN single point, 112 runs: from 9 s (30 atoms, 128 k-points) to 33 s (60 atoms, 64 k-points) on 16 vCPUs (AMD EPYC), summing to 43 min.", "r²SCAN DFPT permittivity and Born charges with their ground state (30 atoms, 75 k-points, further k-points of its own for the field's response): 19 s on 16 vCPUs (AMD EPYC).", "phonopy, phonon spectrum and thermal properties from given force constants (30 atoms): 13 s on 4 vCPUs (AMD EPYC).", "phonopy, phonon density of states from given force constants (30 atoms): 5 s on 4 vCPUs (AMD EPYC).", "phonopy, phonon dispersion from given force constants (30 atoms): 2 s on 4 vCPUs (AMD EPYC).", "Together these used 12 vCPU-hours."]}}